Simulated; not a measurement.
{"formula": "Sr2NiPd4Ga3", "space_group": "P-4m2", "property": "plasma frequency and Fermi velocity", "method": {"name": "r²SCAN", "program": "The DFT code and BoltzTraP2 26.3.1", "known_error": "In our tests on 28 metals, its plasma frequencies missed the measured ones by 13% in the median and were mostly too high, most of all in the magnets Fe and FeSn, at 1.7 and 2.6 times the measured."}, "notes": ["BoltzTraP2 interpolated the bands from 680 irreducible k-points. The sums over the Fermi surface are at 300 K, without spin–orbit coupling. The plasma frequency is Drude's, unscreened. All electrons are taken to have one mean free path λ, which isn't calculated. Correlations that make electrons heavier are left out."], "values": {"plasma_frequency_eV": 3.66, "rms_fermi_velocity_1e5_m_per_s": 4.09, "resistivity_times_mean_free_path_1e-16_ohm_m2": 16.3, "lowest_plasma_frequency_eV": 2.38, "highest_plasma_frequency_eV": 4.15, "resistivity_times_mean_free_path_along_best_axis_1e-16_ohm_m2": 12.9, "resistivity_times_mean_free_path_along_worst_axis_1e-16_ohm_m2": 35.7}, "structure": {"cell": {"a": 4.287, "c": 10.482}, "sites": [["Sr", "2g", 0, 0.5, 0.2416], ["Ni", "1a", 0, 0, 0], ["Pd", "1c", 0.5, 0.5, 0.5], ["Pd", "1d", 0, 0, 0.5], ["Pd", "2g", 0, 0.5, 0.8687], ["Ga", "1b", 0.5, 0.5, 0], ["Ga", "2g", 0, 0.5, 0.6276]], "relaxed_in": "r²SCAN", "starting_structure": "a calculated one from the Alexandria database"}, "ground_state": {"method": "r²SCAN", "program": "dft", "energy_above_hull_meV_per_atom": 104, "magnetic_order": "none"}, "notes_on_the_results": {"notes": ["The plasma frequency is 4.15 eV in the ab plane and 2.38 along c, with a root mean square of 3.66. On their own k-mesh, these sums have 0.59 states per eV and atom at the Fermi level.", "The resistivity times λ is 12.9 × 10⁻¹⁶ Ω m² in the ab plane and 35.7 along c, with a harmonic mean of 16.3."]}, "run_times": {"this_property": ["r²SCAN single point with band energies (10 atoms, 256 k-points, bands at 50 k-points): 67 s on 4 vCPUs (Intel Xeon).", "r²SCAN single point with band energies, 6 runs (10 atoms, 256 k-points): from 23 s (bands at 115 k-points) to 60 s (bands at 320 k-points) on 16 vCPUs (Intel Xeon), summing to 4.8 min.", "BoltzTraP2, band interpolation and Boltzmann transport, 4 runs (10 atoms, 10 bands): from 6 s (50 irreducible k-points) to 10 s (680 irreducible k-points) on 4 vCPUs (AMD EPYC), summing to 30 s.", "Together these used 84 vCPU-minutes."]}}